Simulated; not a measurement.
{"formula": "TiSe2", "space_group": "P-3m1", "property": "a calculation that gave no result", "of": "the optical frequencies, with the atoms that move in each", "method": {"name": "lattice dynamics at Γ, starting from the crystal as relaxed in HSE06+D3", "program": "our DFT code", "in_general": "The harmonic frequencies at the zone centre of the primitive cell are calculated in the ground state's own method and magnetic order, for a metal or an insulator. They leave out the longitudinal shift, anharmonicity and the rest of the zone, so they can't show that a crystal is stable. Against 15 or more crystals' measurements, r²SCAN's and HSE06's highest frequency was typically 2 or 3% off, more if soft. Our DFT code gives the force constants, or VASP the forces on displaced atoms, from which our own scripts take them. The scripts impose the crystal's symmetry and the acoustic sum rule, and find the modes."}, "notes": ["Its times may leave out other runs that it had begun."], "structure": {"cell": {"a": 3.469, "c": 5.815}, "sites": [["Ti", "1a", 0, 0, 0], ["Se", "2d", "1/3", "2/3", 0.2624]], "relaxed_in": "HSE06+D3", "starting_structure": "a measured one from the Crystallography Open Database"}, "notes_on_the_results": {"notes": ["It was stopped before it finished."]}, "run_times": {"this_calculation": ["Our DFT code, HSE06+D3 finite-difference Γ-point phonons with their ground state, unfinished (3 atoms, 3,600 k-points): 5.3 h on 16 vCPUs (AMD EPYC)."]}}